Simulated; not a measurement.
{"formula": "LiBr", "space_group": "P6_3mc", "property": "refractive index and optical absorption", "method": {"name": "r²SCAN by independent particles, moved to HSE06's gap, without excitons, local fields, phonons or spin–orbit coupling", "program": "dft", "known_error": "In our tests on 54 crystals with direct gaps over 1.2 eV, it missed the refractive index measured below the gap by 3% on average, while Abbe numbers were about a quarter too high, and absorption near the edge was often only half the measured."}, "notes": ["The onsets rest on HSE06's gap, which is too narrow in such halides, and leave out excitons, which lower a real edge and so take back part of that error. In our tests on five, that gap lay from 1.5 eV under the measured edge of absorption to 0.3 above it.", "The remaining notes are on the crystal's structure and ground state.", "The gap of a halide in r²SCAN is typically 25 to 35% too narrow, by our tests."], "caution": "Some of these results are doubtful; see the notes after them.", "structure": {"cell": {"a": 4.157, "c": 6.688}, "sites": [["Li", "2b", "1/3", "2/3", 0], ["Br", "2b", "1/3", "2/3", 0.3794]], "relaxed_in": "r²SCAN", "starting_structure": "a calculated one from the Materials Cloud three-dimensional crystals database, as copied in the data set Massive Atomic Diversity"}, "values": {"refractive_index_at_long_wavelengths": 1.66, "electronic_permittivity": 2.75, "refractive_index_at_589_nm": 1.68, "refractive_index_at_589_nm_by_polarisation": {"across c": 1.68, "along c": 1.69}, "birefringence_at_long_wavelengths": 0.005, "birefringence_at_589_nm": 0.006, "abbe_number": 40, "onset_of_direct_absorption_at_1_per_μm_eV": 6.2, "onset_above_band_gap_eV": 0.04, "onset_of_direct_absorption_at_10_per_μm_eV": 6.81, "direct_absorption_at_589_nm_per_μm": 0, "efficiency_of_an_ideal_solar_cell_0.5_μm_thick_by_direct_absorption_percent": 0.0}, "measured": ["Measured on LiBr (phase not stated): electronic permittivity 3.17 (4 K).", "Measured on LiBr (Fm-3m): electronic permittivity 3.16.", "Measured on LiBr (cubic, Fm-3m): refractive index 1.784 (at 589 nm).", "Measured on LiBr (NaCl type, Fm-3m): refractive index 1.784 (at 589 nm, 291 K).", "Measured on LiBr (cubic, Fm-3m): refractive index 1.783 (single crystal, at 589 nm, 298 K).", "Measured on LiBr (Fm-3m): refractive index 1.784 (at 589.3 nm).", "Measured on LiBr (Fm-3m): refractive index 1.784 (at 589 nm, 298 K)."], "ground_state": {"method": "r²SCAN", "program": "dft", "energy_above_hull_meV_per_atom": 0, "magnetic_order": "none"}, "notes_on_the_results": {"notes": ["Every transition is moved up by 0.52 eV, which makes the least direct gap 6.15 eV, as in HSE06. That is also its band gap.", "The transition across r²SCAN's least direct gap, at Γ, is allowed: its Kane energy 2|p|²/m is 3.26 eV, as a mean over polarisations (0.00 across c and 9.8 along c). Another strong transition lies only 0.06 eV higher, and isn't counted.", "The polarisations' onsets lie close together: their spread, from where one reaches 1 per μm to where all do, is 0.06 eV.", "Up to 13 eV, the mean ε₂, smoothed, has peaks of 4.9 at 8.6 eV and 7.0 at 10.6 eV.", "Spin–orbit coupling, which is left out, narrows the least direct gap by 0.16 eV, and may move the onsets by as much."]}, "run_times": {"this_property": ["HSE06 single point with band energies (4 atoms, 75 k-points, bands at 3 k-points): 7 s on 16 vCPUs (AMD EPYC).", "r²SCAN single point with independent-particle optics, 2 runs (4 atoms, 245 k-points): 5 s (1 k-point for the optics, 13 empty bands) and 17 s (21 empty bands) on 4 vCPUs (AMD EPYC).", "Together these used 3.3 vCPU-minutes."]}}